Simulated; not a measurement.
{"material": "amorphous Ni₆₆Si₃₄", "nominal_atomic_percent": {"Ni": 66.0, "Si": 34.0}, "how_its_cells_were_made": "The learned potential PET-MAD-S 1.6 cooled 6 melts of about 100 atoms (starting temperature 1600 to 2100 K) at 18 to 68 K/ps, with its pressure corrected to DFT's, to 45% of their starting temperature, and then to 300 K in a few ps. VASP, in r²SCAN at one k-point, without spin, then relaxed each glass's atoms and volume at 0 K. So fast a quench leaves more disorder than a real glass has, and the composition may really crystallise or unmix.", "cell": "Number 2 of 5. One cell's values scatter about the glass's.", "atoms_in_the_cell": {"Ni": 66, "Si": 34}, "structure": {"method": "A learned potential's quench, relaxed in r²SCAN by VASP.", "cubic_cell_side_angstrom": 10.333, "positions_angstrom": {"Ni": [[2.33, 2.81, 9.11], [7.3, 0.26, 5.6], [3.5, 3.89, 7.02], [2.39, 6.37, 7.05], [2.17, 0.31, 8.69], [9.63, 1.29, 5.64], [1.72, 5.08, 4.72], [10.23, 9.32, 4.43], [7.67, 3.07, 6.01], [0.84, 3.69, 2.55], [6.2, 7.26, 0.54], [4.94, 3.09, 0.92], [10.23, 6.06, 7.86], [8.57, 8.33, 0.66], [8.46, 0.37, 8.07], [5.32, 2.03, 6.07], [2.71, 4.07, 0.92], [3.28, 6.79, 3.56], [0.14, 9.64, 9.68], [4.91, 2.31, 3.28], [3.66, 6.53, 0.76], [4.48, 10.09, 8.62], [10.03, 5.87, 0.97], [8.33, 7.39, 4.68], [5.6, 4.07, 4.88], [8.88, 4.0, 9.89], [4.51, 9.19, 0.51], [1.33, 1.09, 3.54], [8.03, 4.79, 7.81], [6.43, 6.04, 6.14], [5.74, 6.37, 3.82], [2.11, 8.11, 5.34], [8.94, 3.05, 3.8], [7.97, 9.32, 3.17], [1.67, 5.58, 9.63], [3.98, 8.98, 4.08], [8.8, 8.19, 8.49], [4.82, 2.46, 8.67], [0.01, 9.93, 1.82], [3.93, 4.54, 3.03], [6.78, 9.23, 9.33], [6.08, 0.98, 10.25], [1.97, 0.13, 5.92], [0.75, 8.46, 7.4], [7.34, 1.26, 2.08], [1.26, 7.75, 1.23], [4.77, 9.99, 6.17], [2.57, 8.1, 9.32], [9.71, 5.43, 3.68], [7.73, 6.23, 2.28], [6.75, 3.81, 2.64], [6.75, 6.81, 8.47], [9.51, 2.07, 1.39], [7.27, 2.53, 8.56], [1.61, 1.53, 0.91], [4.64, 5.9, 7.84], [4.51, 7.56, 5.98], [9.87, 4.38, 6.02], [6.2, 4.65, 9.62], [5.77, 0.04, 3.43], [3.48, 0.32, 2.23], [0.95, 7.17, 3.56], [1.23, 2.38, 6.87], [6.83, 8.57, 6.88], [2.94, 2.84, 4.89], [10.22, 1.77, 9.34]], "Si": [[3.76, 0.82, 4.5], [4.85, 7.81, 9.04], [4.82, 7.87, 2.32], [9.46, 7.73, 2.6], [6.25, 8.52, 4.69], [9.0, 9.19, 6.3], [3.92, 5.47, 5.37], [6.27, 0.64, 7.67], [7.67, 5.02, 4.51], [8.57, 0.36, 0.08], [0.3, 7.41, 9.56], [3.76, 1.23, 0.04], [0.69, 2.97, 4.73], [0.33, 6.7, 5.69], [3.07, 8.84, 7.25], [1.37, 4.43, 7.67], [5.5, 5.35, 1.57], [7.15, 2.89, 0.5], [6.62, 9.51, 1.34], [2.87, 2.53, 2.53], [9.31, 2.8, 7.59], [0.29, 0.37, 7.51], [9.28, 0.84, 3.39], [1.89, 5.71, 2.15], [6.9, 1.98, 4.23], [8.85, 4.22, 1.89], [0.65, 3.61, 0.18], [2.16, 9.68, 0.57], [3.88, 4.53, 9.41], [5.93, 4.04, 7.26], [1.9, 9.17, 3.19], [8.4, 6.74, 6.82], [3.37, 1.53, 7.12], [8.11, 6.16, 10.08]]}}, "density": {"method": "The volume that VASP's r²SCAN gave after the learned potential's quench.", "known_error": "Against 31 measured amorphous metals it was 3% high on average, and its root-mean-square error in a change was 9%.", "g_per_cm3": 7.27}, "resistivity": {"method": "Calculated by the Kubo–Greenwood formula, in r²SCAN without spin, by our plane-wave PAW DFT code, at 500 eV on a shifted 3×3×3 mesh. The formula's delta function is broadened to a half-width of 0.1 eV at 1/e of its height. The conductivity is averaged over the axes. The structure is VASP's relaxed one, with no thermal motion, so the temperature enters only by the Fermi function. Spin–orbit coupling, localisation beyond the cell, and a real sample's impurities, voids and surfaces are left out.", "known_error": "It narrowly missed our bar on 93 measured amorphous metals with under 40% of Mn, Fe and Co. It was about 10% low on average, and the root-mean-square error of the logarithm was 26% (32% among films), against 53% for one constant. By a split made afterwards, the 71 that are based on transition metals give 21% against 28%, with 83% of clearly different pairs in the right order, where our bar is 85%. All ten that measure over 300 µΩ cm came out at 0.4 to 0.7 of that. Only one of the 93 held nitrogen, and none was a boride or phosphide of an early transition metal.", "cautions": ["Some of these results are doubtful; see the notes after them."], "at_300_k_microohm_cm": 166.0, "at_other_broadenings_microohm_cm": {"0.05 eV": 208.0, "0.2 eV": 157.0, "0.4 eV": 163.0}, "notes_on_the_results": {"cautions": ["Halving or doubling the broadening changes it by over a fifth, so it isn't converged.", "Among the checked alloys that were calculated at 100 to 200 µΩ cm, one constant did as well as this method (22%), so a small difference from another such alloy may not be real."]}}, "density_of_states": {"method": "Our sums over the same levels, in r²SCAN without spin, by our plane-wave PAW DFT code, each broadened by exp(−x²/s²) with s = 0.15 eV, and counting both spins.", "known_error": "It wasn't checked against measurements. A measured Sommerfeld coefficient is larger than the bare one, by the electrons' coupling to vibrations and spins.", "at_the_fermi_level_per_ev_and_atom": 0.43}, "run_times": ["r²SCAN ground state and Kubo–Greenwood sums in our DFT code (100 atoms): 174 s on 16 vCPUs (AMD EPYC)."]}